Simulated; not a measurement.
{"series": "NH2NH* → NHNH* + H* on Ir(111)", "what_changes": "the layer that covers the face", "about": "These values are gathered from the members' own records, and the series may have further members that aren't given here. A pair of members is compared in the methods that have both. The methods disagree on it if two put it in opposite orders, each by more than any stated margin, and it's otherwise too close to tell if one is within that margin. Signs are counted likewise. A percentage is null where the mean size is within the margin. Agreement between methods doesn't show that they're right.", "quantities": [{"quantity": "the top above the reactants, in eV", "methods_and_checks": ["Plane-wave PAW DFT. rev-vdW-DF2 made the structures and vibrations, from starts that learned potentials proposed, and r²SCAN+rVV10, optB88-vdW and RPBE are single points on those structures. optB88-vdW is close kin to rev-vdW-DF2, so their agreement shows little. RPBE has no dispersion, so it binds large fragments too weakly, to the slab and to each other. A star marks what is adsorbed. Energies are electronic, with no zero-point energy unless they say so. PET-MAD ran with D3 dispersion. A covered cell keeps its whole layer, and no barrier to getting through that is counted. Against 15 barriers of small molecules on Ru, Rh, Ir and NiAl, derived from measurements (three are those of functionals that match molecular beams, one of them RPBE), the mean absolute error was 0.41 eV (46% of the mean size) in rev-vdW-DF2, 0.50 (55%) in r²SCAN+rVV10, 0.35 (39%) in optB88-vdW and 0.16 (18%) in RPBE. On average rev-vdW-DF2 put the 7 from the gas 0.56 eV (77%) too low, the 5 splittings on the surface 0.29 eV (31%) too low and the 3 recombinations 0.28 eV (22%) too high. In rev-vdW-DF2, 29 differences between them of over 0.2 eV (0.87 on average) were 58% off, and 86% had the right sign. So rev-vdW-DF2 missed our pass mark (0.2 eV and 25%, with differences under 50% off and 85% right in sign). RPBE met it. Trends between faces are barely tested. No measured case had a halogen, a precursor or a large ligand, or was on Mo or a silicide. That check is of clean faces. Among spectators only two values were checked, water's binding among O on Ru and CO's barrier to burning among O on Rh (with 0.44 of a layer, against the measured 0.5), and the mean absolute error was 0.18 eV (20% of the mean size) in rev-vdW-DF2, 0.33 (37%) in r²SCAN+rVV10, 0.18 (21%) in optB88-vdW and 0.27 (30%) in RPBE. These are too few for a pass."], "members": [{"member": "none", "rev-vdW-DF2": 1.05, "r²SCAN+rVV10": 1.14, "optB88-vdW": 1.08, "RPBE": 1.09}, {"member": "F*, 14 in the cell, or 13.6 a nm²", "note": "Its own record lists doubts.", "rev-vdW-DF2": 1.26, "r²SCAN+rVV10": 1.37, "optB88-vdW": 1.29, "RPBE": 1.34}], "agreement": {"margin": 0.05, "all methods but RPBE": {"on_each_member's_sign": {"agree": 2, "disagree": 0}, "on_each_pair's_order": {"agree": 1, "disagree": 0}}, "all methods": {"on_each_member's_sign": {"agree": 2, "disagree": 0}, "on_each_pair's_order": {"agree": 1, "disagree": 0}}, "r²SCAN+rVV10 against rev-vdW-DF2": {"on_each_member's_sign": {"agree": 2, "disagree": 0}, "on_each_pair's_order": {"agree": 1, "disagree": 0}, "mean_difference": 0.1, "mean_absolute_difference_as_percent_of_the_mean_size": 8.7, "mean_absolute_difference_in_changes_between_members_as_percent_of_their_mean_size": 9.5}, "optB88-vdW against rev-vdW-DF2": {"on_each_member's_sign": {"agree": 2, "disagree": 0}, "on_each_pair's_order": {"agree": 1, "disagree": 0}, "mean_difference": 0.03, "mean_absolute_difference_as_percent_of_the_mean_size": 2.6, "mean_absolute_difference_in_changes_between_members_as_percent_of_their_mean_size": 0.0}, "RPBE against rev-vdW-DF2": {"on_each_member's_sign": {"agree": 2, "disagree": 0}, "on_each_pair's_order": {"agree": 1, "disagree": 0}, "mean_difference": 0.06, "mean_absolute_difference_as_percent_of_the_mean_size": 5.2, "mean_absolute_difference_in_changes_between_members_as_percent_of_their_mean_size": 19.0}}}]}